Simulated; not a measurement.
{"formula": "Ba4Ti11O26", "space_group": "P1", "property": "surface energy and band edges", "of": {"face": "(0 1 0)", "terminations": ["O, with 2 Ba at 0.52 Å beneath it as cut", "O, with 2 Ba at 0.80 Å beneath it as cut"]}, "method": {"name": "r²SCAN on a slab", "program": "dft"}, "notes": ["The cut parts a slightly buckled plane of atoms, and a face that ends in the whole plane can have very different values.", "The cut breaks 22.5 Ba–O (2.59 to 3.19 Å) and 1.4 Ti–O (1.90 Å) bonds per nm², for the two new faces together.", "The slab's two sides differ, so its energy and stress are their means, and any pair of numbers is in the order of the terminations.", "The slab is bare and stoichiometric. A learned potential (PET-OMat) chose its cut.", "The remaining notes are on the crystal's structure and ground state.", "In a wide-gap oxide of Ti, V, Nb, Ta, Mo or W, the gap in r²SCAN is typically 0 to 15% below the measured edge of absorption, by our tests."], "caution": "Some of these results are doubtful; see the notes after them.", "values": {"mean_surface_energy_J_per_m2": null, "ionisation_energy_eV": null, "electron_affinity_eV": null}, "structure": {"cell": {"a": 7.769, "b": 7.886, "c": 9.938, "alpha": 91.8, "beta": 113.01, "gamma": 104.22}, "sites": [["Ba", "1a", 0, 0, 0], ["Ba", "1a", 0.1627, 0.798, 0.4339], ["Ba", "1a", 0.5135, 0.9904, 0.0004], ["Ba", "1a", 0.6832, 0.7987, 0.4357], ["Ti", "1a", 0.041, 0.5591, 0.7904], ["Ti", "1a", 0.1557, 0.2394, 0.6748], ["Ti", "1a", 0.2349, 0.6603, 0.127], ["Ti", "1a", 0.3424, 0.4285, 0.4612], ["Ti", "1a", 0.3741, 0.3995, 0.0114], ["Ti", "1a", 0.4549, 0.1422, 0.3256], ["Ti", "1a", 0.5479, 0.5709, 0.7954], ["Ti", "1a", 0.6503, 0.2376, 0.6721], ["Ti", "1a", 0.843, 0.4253, 0.4583], ["Ti", "1a", 0.8507, 0.4028, 0.0109], ["Ti", "1a", 0.9528, 0.1406, 0.3227], ["O", "1a", 0.0328, 0.0519, 0.5282], ["O", "1a", 0.0934, 0.3872, 0.4763], ["O", "1a", 0.1059, 0.4229, 0.9874], ["O", "1a", 0.1617, 0.7554, 0.9326], ["O", "1a", 0.2218, 0.1618, 0.8493], ["O", "1a", 0.2239, 0.1773, 0.3409], ["O", "1a", 0.2826, 0.4999, 0.803], ["O", "1a", 0.3049, 0.5651, 0.3143], ["O", "1a", 0.3487, 0.9048, 0.2291], ["O", "1a", 0.3955, 0.2408, 0.1456], ["O", "1a", 0.4095, 0.3001, 0.6545], ["O", "1a", 0.4582, 0.6211, 0.115], ["O", "1a", 0.4684, 0.6308, 0.6014], ["O", "1a", 0.5314, 0.0482, 0.524], ["O", "1a", 0.5847, 0.3776, 0.4704], ["O", "1a", 0.5935, 0.4145, 0.9676], ["O", "1a", 0.6493, 0.78, 0.89], ["O", "1a", 0.7216, 0.1649, 0.8478], ["O", "1a", 0.7217, 0.1772, 0.3461], ["O", "1a", 0.7829, 0.4999, 0.8015], ["O", "1a", 0.812, 0.5632, 0.3306], ["O", "1a", 0.8547, 0.9266, 0.2346], ["O", "1a", 0.8853, 0.2496, 0.1446], ["O", "1a", 0.9158, 0.3058, 0.6661], ["O", "1a", 0.973, 0.6416, 0.6161], ["O", "1a", 0.982, 0.6253, 0.115]], "relaxed_in": "r²SCAN", "starting_structure": "a calculated one from the Materials Project", "slab": {"atoms": 123, "thickness_A": 22.7, "surface_cell": {"a": 7.77, "b": 9.94, "gamma": 67.0}}}, "ground_state": {"method": "r²SCAN", "program": "dft", "energy_above_hull_meV_per_atom": 35, "magnetic_order": "none"}, "notes_on_the_results": {"notes": ["As cut, the slab has an electric field inside, from a polar cut or from charge that passes between its sides, and it wasn't relaxed. Another termination of this face needn't have one. Such a field tilts a slab's levels, and makes its energy depend on its thickness. So its figures are unreliable, and none is given as a value.", "The remaining notes are on the crystal's structure and ground state.", "Another structure of this formula, one from the Materials Project in space group P1 too but with its atoms arranged differently, lies 12 meV per atom below the crystal."], "on_the_method": {"known_error": "None applies, since it gives no value."}}, "run_times": {"this_property": ["The learned potential PET-OMat, first guess at the structure, which DFT may not use (41 atoms): 20 s on 4 vCPUs (AMD EPYC).", "The learned potential PET-OMat, screening and relaxations of candidate slabs, 6 runs: from 2.4 min (at most 128 atoms, 1 face) to 11 min (at most 128 atoms, 13 faces) on 16 vCPUs, summing to 28 min.", "r²SCAN single point, 30 runs: from 12 s (41 atoms, 36 k-points) to 21 min (123 atoms, 42 k-points, cell with vacuum) on 16 vCPUs, summing to 3.0 h.", "r²SCAN single point (205 atoms, 28 k-points, cell with vacuum): 11 min on 32 vCPUs (Intel Xeon).", "r²SCAN relaxation in a fixed cell, 2 runs (3 k-points, cell with vacuum, 9 steps): 3.8 min (123 atoms) and 6.1 min (205 atoms) on 16 vCPUs (Intel Xeon).", "r²SCAN single point with band energies, 3 runs: from 16 s (41 atoms, 18 k-points, bands at 1 k-point) to 11 min (205 atoms, 6 k-points, bands at 17 k-points, cell with vacuum) on 16 vCPUs (Intel Xeon), summing to 12 min.", "HSE06 single point with band energies (41 atoms, 12 k-points, bands at 4 k-points): 1.9 min on 16 vCPUs (Intel Xeon).", "HSE06 single point (123 atoms, 2 k-points, cell with vacuum): 5.1 min on 16 vCPUs (Intel Xeon).", "Together these used 70 vCPU-hours.", "These runs were for 9 cuts of its faces together."]}}